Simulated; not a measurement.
{"series": "Ions by the loss of Cl from HfCl2Brₙ, in the gas", "what_changes": "the number of Br ligands, n", "about": "These values are gathered from the members' own records, and the series may have further members that aren't given here. A pair of members is compared in the methods that have both. The methods disagree on it if two put it in opposite orders, each by more than any stated margin, and it's otherwise too close to tell if one is within that margin. Signs are counted likewise. A percentage is null where the mean size is within the margin. Agreement between methods doesn't show that they're right.", "quantities": [{"quantity": "the threshold at 0 K of dissociative attachment, with the electron on what is lost, in eV", "methods_and_checks": ["A threshold is the least energy that an electron has to bring for the parts at rest, with no barrier or resonance calculated, and a negative one means that the step gives out energy. Single points in PySCF, in a triple-zeta basis with diffuse functions (quadruple zeta for CCSD(T)), on ωB97X-D3(BJ) structures, with a shared spin–orbit shift and, unless the value is vertical, zero-point energy. A member may never have been made. Each ion has the lowest form that any start reached. Other isomers weren't searched for, and may lie lower. Thresholds of attachment aren't checked against measurements."], "members": [{"member": "e⁻ + HfCl2 → HfCl + Cl⁻", "note": "In the reference determinant of CCSD(T), HfCl2 is a mixture of spins (⟨S²⟩ is 0.51, against 0.00 for a pure singlet), which makes CCSD(T) and B2GP-PLYP-D3(BJ) less sure. In the reference determinant of B2GP-PLYP-D3(BJ), HfCl is a mixture of spins (⟨S²⟩ is 0.90, against 0.75 for a pure doublet), which makes B2GP-PLYP-D3(BJ) less sure.", "ωB97M-V": 1.67, "PBE0-D3(BJ)": 1.73, "r²SCAN-D4": 1.83, "B2GP-PLYP-D3(BJ)": 1.73, "CCSD(T)": 1.63}, {"member": "e⁻ + HfCl2Br → HfClBr + Cl⁻", "note": "In ωB97M-V, HfClBr is a mixture of spins (⟨S²⟩ is 0.17, against 0.00 for a pure singlet), and no energy is corrected for that.", "ωB97M-V": 1.46, "PBE0-D3(BJ)": 1.71, "r²SCAN-D4": 1.84, "B2GP-PLYP-D3(BJ)": 1.7, "CCSD(T)": 1.58}, {"member": "e⁻ + HfCl2Br2 → HfClBr2 + Cl⁻", "ωB97M-V": 1.63, "PBE0-D3(BJ)": 1.66, "r²SCAN-D4": 1.67, "B2GP-PLYP-D3(BJ)": 1.75, "CCSD(T)": 1.67}], "agreement": {"margin": 0.05, "all methods": {"on_each_member's_sign": {"agree": 3, "disagree": 0}, "on_each_pair's_order": {"agree": 0, "disagree": 1, "too_close_to_tell": 2}}, "PBE0-D3(BJ) against ωB97M-V": {"on_each_member's_sign": {"agree": 3, "disagree": 0}, "on_each_pair's_order": {"agree": 0, "disagree": 0, "too_close_to_tell": 3}, "mean_difference": 0.113, "mean_absolute_difference_as_percent_of_the_mean_size": 7.1, "mean_absolute_difference_in_changes_between_members_as_percent_of_their_mean_size": 104.8}, "r²SCAN-D4 against ωB97M-V": {"on_each_member's_sign": {"agree": 3, "disagree": 0}, "on_each_pair's_order": {"agree": 0, "disagree": 1, "too_close_to_tell": 2}, "mean_difference": 0.193, "mean_absolute_difference_as_percent_of_the_mean_size": 12.2, "mean_absolute_difference_in_changes_between_members_as_percent_of_their_mean_size": 161.9}, "B2GP-PLYP-D3(BJ) against ωB97M-V": {"on_each_member's_sign": {"agree": 3, "disagree": 0}, "on_each_pair's_order": {"agree": 0, "disagree": 0, "too_close_to_tell": 3}, "mean_difference": 0.14, "mean_absolute_difference_as_percent_of_the_mean_size": 8.8, "mean_absolute_difference_in_changes_between_members_as_percent_of_their_mean_size": 85.7}, "CCSD(T) against ωB97M-V": {"on_each_member's_sign": {"agree": 3, "disagree": 0}, "on_each_pair's_order": {"agree": 1, "disagree": 0, "too_close_to_tell": 2}, "mean_difference": 0.04, "mean_absolute_difference_as_percent_of_the_mean_size": 4.2, "mean_absolute_difference_in_changes_between_members_as_percent_of_their_mean_size": 76.2}}}, {"quantity": "the threshold at 0 K of dissociative ionisation, in eV", "methods_and_checks": ["A threshold is the least energy that an electron has to bring for the parts at rest, with no barrier or resonance calculated, and a negative one means that the step gives out energy. Single points in PySCF, in a triple-zeta basis with diffuse functions (quadruple zeta for CCSD(T)), on ωB97X-D3(BJ) structures, with a shared spin–orbit shift and, unless the value is vertical, zero-point energy. A member may never have been made. Each ion has the lowest form that any start reached. Other isomers weren't searched for, and may lie lower. The check that follows covers only the members that are marked as within it. On 16 measured thresholds of dissociative ionisation (of halomethanes, three hydrides and three carbonyls), ωB97M-V is off by a mean of 0.25 eV (2.1%), which passes the limit of 3% that was set beforehand, as do its trends."], "members": [{"member": "e⁻ + HfCl2 → HfCl⁺ + Cl + 2 e⁻", "note": "In the reference determinant of CCSD(T), HfCl2 is a mixture of spins (⟨S²⟩ is 0.51, against 0.00 for a pure singlet), which makes CCSD(T) and B2GP-PLYP-D3(BJ) less sure. In ωB97M-V, HfCl⁺ is a mixture of spins (⟨S²⟩ is 0.39, against 0.00 for a pure singlet), and no energy is corrected for that.", "ωB97M-V": 12.24, "PBE0-D3(BJ)": 12.17, "r²SCAN-D4": 12.23, "B2GP-PLYP-D3(BJ)": 12.21, "CCSD(T)": 12.23}, {"member": "e⁻ + HfCl2Br → HfClBr⁺ + Cl + 2 e⁻", "ωB97M-V": 12.66, "PBE0-D3(BJ)": 12.58, "r²SCAN-D4": 12.7, "B2GP-PLYP-D3(BJ)": 12.6, "CCSD(T)": 12.66}, {"member": "e⁻ + HfCl2Br2 → HfClBr2⁺ + Cl + 2 e⁻", "ωB97M-V": 12.88, "PBE0-D3(BJ)": 12.79, "r²SCAN-D4": 12.88, "B2GP-PLYP-D3(BJ)": 12.85, "CCSD(T)": 12.86}], "agreement": {"margin": 0.05, "all methods": {"on_each_member's_sign": {"agree": 3, "disagree": 0}, "on_each_pair's_order": {"agree": 3, "disagree": 0}}, "PBE0-D3(BJ) against ωB97M-V": {"on_each_member's_sign": {"agree": 3, "disagree": 0}, "on_each_pair's_order": {"agree": 3, "disagree": 0}, "mean_difference": -0.08, "mean_absolute_difference_as_percent_of_the_mean_size": 0.6, "mean_absolute_difference_in_changes_between_members_as_percent_of_their_mean_size": 3.1}, "r²SCAN-D4 against ωB97M-V": {"on_each_member's_sign": {"agree": 3, "disagree": 0}, "on_each_pair's_order": {"agree": 3, "disagree": 0}, "mean_difference": 0.01, "mean_absolute_difference_as_percent_of_the_mean_size": 0.1, "mean_absolute_difference_in_changes_between_members_as_percent_of_their_mean_size": 7.8}, "B2GP-PLYP-D3(BJ) against ωB97M-V": {"on_each_member's_sign": {"agree": 3, "disagree": 0}, "on_each_pair's_order": {"agree": 3, "disagree": 0}, "mean_difference": -0.04, "mean_absolute_difference_as_percent_of_the_mean_size": 0.3, "mean_absolute_difference_in_changes_between_members_as_percent_of_their_mean_size": 4.7}, "CCSD(T) against ωB97M-V": {"on_each_member's_sign": {"agree": 3, "disagree": 0}, "on_each_pair's_order": {"agree": 3, "disagree": 0}, "mean_difference": -0.01, "mean_absolute_difference_as_percent_of_the_mean_size": 0.1, "mean_absolute_difference_in_changes_between_members_as_percent_of_their_mean_size": 3.1}}}, {"quantity": "the threshold at 0 K of dissociative attachment, with the electron on what remains, in eV", "methods_and_checks": ["A threshold is the least energy that an electron has to bring for the parts at rest, with no barrier or resonance calculated, and a negative one means that the step gives out energy. Single points in PySCF, in a triple-zeta basis with diffuse functions (quadruple zeta for CCSD(T)), on ωB97X-D3(BJ) structures, with a shared spin–orbit shift and, unless the value is vertical, zero-point energy. A member may never have been made. Each ion has the lowest form that any start reached. Other isomers weren't searched for, and may lie lower. Thresholds of attachment aren't checked against measurements."], "members": [{"member": "e⁻ + HfCl2 → HfCl⁻ + Cl", "note": "In the reference determinant of CCSD(T), HfCl2 is a mixture of spins (⟨S²⟩ is 0.51, against 0.00 for a pure singlet), which makes CCSD(T) and B2GP-PLYP-D3(BJ) less sure.", "ωB97M-V": 4.93, "PBE0-D3(BJ)": 4.74, "r²SCAN-D4": 4.8, "B2GP-PLYP-D3(BJ)": 4.88, "CCSD(T)": 4.78}, {"member": "e⁻ + HfCl2Br → HfClBr⁻ + Cl", "ωB97M-V": 3.74, "PBE0-D3(BJ)": 3.92, "r²SCAN-D4": 4.14, "B2GP-PLYP-D3(BJ)": 3.81, "CCSD(T)": 3.71}, {"member": "e⁻ + HfCl2Br2 → HfClBr2⁻ + Cl", "ωB97M-V": 3.84, "PBE0-D3(BJ)": 3.96, "r²SCAN-D4": 4.11, "B2GP-PLYP-D3(BJ)": 3.91, "CCSD(T)": 3.71}], "agreement": {"margin": 0.05, "all methods": {"on_each_member's_sign": {"agree": 3, "disagree": 0}, "on_each_pair's_order": {"agree": 2, "disagree": 0, "too_close_to_tell": 1}}, "PBE0-D3(BJ) against ωB97M-V": {"on_each_member's_sign": {"agree": 3, "disagree": 0}, "on_each_pair's_order": {"agree": 2, "disagree": 0, "too_close_to_tell": 1}, "mean_difference": 0.0367, "mean_absolute_difference_as_percent_of_the_mean_size": 3.9, "mean_absolute_difference_in_changes_between_members_as_percent_of_their_mean_size": 31.1}, "r²SCAN-D4 against ωB97M-V": {"on_each_member's_sign": {"agree": 3, "disagree": 0}, "on_each_pair's_order": {"agree": 2, "disagree": 0, "too_close_to_tell": 1}, "mean_difference": 0.18, "mean_absolute_difference_as_percent_of_the_mean_size": 6.4, "mean_absolute_difference_in_changes_between_members_as_percent_of_their_mean_size": 44.5}, "B2GP-PLYP-D3(BJ) against ωB97M-V": {"on_each_member's_sign": {"agree": 3, "disagree": 0}, "on_each_pair's_order": {"agree": 3, "disagree": 0}, "mean_difference": 0.03, "mean_absolute_difference_as_percent_of_the_mean_size": 1.5, "mean_absolute_difference_in_changes_between_members_as_percent_of_their_mean_size": 10.1}, "CCSD(T) against ωB97M-V": {"on_each_member's_sign": {"agree": 3, "disagree": 0}, "on_each_pair's_order": {"agree": 2, "disagree": 0, "too_close_to_tell": 1}, "mean_difference": -0.103, "mean_absolute_difference_as_percent_of_the_mean_size": 2.5, "mean_absolute_difference_in_changes_between_members_as_percent_of_their_mean_size": 10.1}}}]}